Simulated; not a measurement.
{"formula": "Cd4SeS3", "space_group": "Pmn2_1", "property": "point defect", "of": {"defect": "Cd vacancy", "site": ["Cd", "2a", 0, 0.163, 0]}, "method": {"name": "HSE06 supercell at one k-point, with the atoms held where r²SCAN+rVV10 left them after a search in PBEsol, and corrected for its size", "program": "VASP 6.6.1, with our DFT code for the band gap and the permittivities, and pydefect 0.10.1 for the correction", "known_error": "This sort of defect wasn't checked systematically, but donors' levels deeper than 0.1 eV were 0.3 eV from measured ones on average, and anion vacancies' 0.5 eV; it binds localised holes less deeply than our study in r²SCAN, by up to 2 eV in the widest gaps."}, "notes": ["Charges from +4 to −2 were calculated, in a supercell of 48 atoms whose images lie 9.9 Å apart. There, at one mean-value k-point, away from Γ, VASP relaxed 54 defect structures with PBEsol, and then, with r²SCAN+rVV10, the best at each charge that the defect held. A relaxation stops, often at its first step in the second functional, once it is predicted to gain under 4 meV more in the first or 8 meV in the second, and that gain is counted. One that runs out of steps may have up to 50 meV left. The size correction (after Kumagai and Oba) uses a static permittivity of 8.8 to 9.4 by axis. Of three sites it is on the one that is lowest at a charge of −2, by 0.02 and 0.03 eV in PBEsol. Its other charges were started only there, and on another site its levels may differ.", "At a charge of 0 or above, the vacancy's holes can bond the anions around it in many ways. So further starting structures brought those anions together, or moved one towards the empty site. The most promising new structures, if any, were also relaxed in r²SCAN+rVV10, and count where it finds them clearly lower. A still lower one isn't ruled out.", "The remaining notes are on the crystal's structure and ground state.", "The gap in r²SCAN+rVV10 is typically 20 to 30% too narrow, by our tests."], "caution": "Some of these results are doubtful; see the notes after them.", "structure": {"cell": {"a": 8.371, "b": 7.25, "c": 6.812}, "sites": [["Cd", "2a", 0, 0.163, 0], ["Cd", "2a", 0, 0.8217, 0.4838], ["Cd", "4b", 0.2439, 0.6624, 0.9828], ["Se", "2a", 0, 0.1649, 0.6116], ["S", "2a", 0, 0.8295, 0.1113], ["S", "4b", 0.2491, 0.3342, 0.1104]], "relaxed_in": "r²SCAN+rVV10", "starting_structure": "a calculated one from the Alexandria database"}, "values": {"host_band_gap_eV": 2.04, "stable_charges": [2, 0, -2], "further_charges_may_be_stable": true, "transition_levels": [{"charges": "+2/0", "above_valence_band_eV": 0.74, "below_conduction_band_eV": 1.3}, {"charges": "0/-2", "above_valence_band_eV": 0.96, "below_conduction_band_eV": 1.08}]}, "ground_state": {"method": "r²SCAN+rVV10", "program": "our DFT code", "energy_above_hull_meV_per_atom": 2, "magnetic_order": "none"}, "notes_on_the_results": {"notes": ["VASP then ran HSE06 on six of the defect's structures and on the perfect cell, with the atoms held. Those are the states that were stable in r²SCAN or might become so. The valence-band top is the perfect cell's highest level, moved by r²SCAN's step from its k-point to the true top, and the gap of 2.0 eV is HSE06's by our DFT code.", "A hybrid can put a charge's structures and spins in another order than r²SCAN+rVV10 does, and tends to favour bonds between anions. So any other one that r²SCAN+rVV10 had relaxed was to be repeated too, if by r²SCAN+rVV10's differences of energy it would come within 0.2 eV of being stable in HSE06, within 0.5 eV at a charge that HSE06 hadn't yet run, or within 0.8 eV where it has more such bonds than r²SCAN+rVV10's choice. That added three runs, at a charge of +2, +1 and 0. For the charge of 0, another structure lies 0.06 eV below the first one that HSE06 ran, and takes its place. r²SCAN+rVV10 had put it about as low as its own choice. One further state at a charge of +1 was left out, since r²SCAN+rVV10 holds its carriers only loosely. It may be stable all the same.", "As the Fermi level rises through the gap, the defect's charge goes from +2 to 0, then −2. (+2/0) lies 0.74 eV above the valence-band top and 1.30 eV below the conduction-band bottom. It takes more than one electron at once, and there the charge +1 lies at most 0.74 eV higher (which is what a free hole adds to the charge of 0), so the size of any negative U isn't known. (0/−2) lies 0.96 eV above the valence-band top and 1.08 eV below the conduction-band bottom. It takes more than one electron at once (negative U), and there the charge −1 lies 0.18 eV higher.", "Counting from the valence-band top, the study from r²SCAN+rVV10's energies, in the same gap, has (+2/−1) unsettled at 0.60 eV; (−1/−2) at 1.08 eV. That study's energy at a charge of −1 isn't plain r²SCAN's, whose self-interaction tends to spread a carrier. The trapped hole's energy is taken from its orbital, as calculated in the same structure without that carrier.", "At a charge of −2, its 3 nearest S (at first 2.54 Å away) move about 0.15 Å inwards, and its nearest Se (at first 2.65 Å away) moves about 0.3 Å inwards. At a charge of 0, one S atom nearby moves 1.1 Å towards the site, and then has 1 S at 2.10 Å, while one other S atom moves 1.0 Å towards the site. At a charge of +2, one Se atom nearby moves 3.1 Å, into the empty site, and then has 3 S at 2.42 to 2.53 Å.", "With self-interaction taken out, the study in r²SCAN traps a hole 1.08 eV from the valence-band top, at a charge of −1. Methods can differ by half an eV or more on such a carrier, even on one structure.", "At a charge of +2 it has in effect become Se on Cd's site beside a vacancy of Se. No barrier to that change was calculated, so a plain vacancy may persist, with other levels. Only the nearest neighbours are listed, so longer bonds may be left out."]}, "run_times": {"this_property": ["Our DFT code, r²SCAN single point, 2 runs (16 atoms): 15 s (24 k-points) and 40 s (96 k-points) on 4 vCPUs (AMD EPYC).", "Our DFT code, r²SCAN single point with band energies (16 atoms, 24 k-points, bands at 72 k-points): 18 s on 16 vCPUs (AMD EPYC).", "Our DFT code, r²SCAN single point with band energies (16 atoms, 24 k-points, bands at 5 k-points): 21 s on 4 vCPUs (AMD EPYC).", "Our DFT code, HSE06 single point (16 atoms, 36 k-points): 2.8 min on 16 vCPUs (AMD EPYC).", "Our DFT code, r²SCAN single point with band energies (16 atoms, 54 k-points, bands at 4 k-points): 33 s on 4 vCPUs (Intel Xeon Platinum 8259CL).", "Our DFT code, r²SCAN DFPT Γ-point phonons, permittivity and Born charges with their ground state (16 atoms, 36 k-points, 100-point k-mesh for the density and further k-points of its own for the field's response): 7.2 min on 4 vCPUs (Intel Xeon 6975P-C).", "pydefect, finite-size charge corrections, 64 runs: 2 to 4 s each on 4 vCPUs, summing to 2.4 min.", "Its runs, timed or not, include those on the perfect crystal, and the semilocal search for the defect's structures."]}}